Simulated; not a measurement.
{"formula": "GeAsTe", "space_group": "Pnna", "property": "spin–orbit splittings at the band edges", "method": {"name": "r²SCAN with spin–orbit coupling", "program": "dft", "known_error": "In our tests on 11 semiconductors with no atom heavier than tellurium, r²SCAN's split-off energies were typically 5% under the measured ones (in Carrier and Wei, arXiv:cond-mat/0403409), while its gaps are usually too narrow, and its spin splittings have had only one test against measurement (Sakano et al., arXiv:1205.3005)."}, "notes": ["The bands, and so the gap, were made self-consistent with spin–orbit coupling, with no atom moved.", "The crystal has an inversion, which with time reversal keeps every level twofold, so no band's spins are split.", "Coordinates of k are in the reciprocal axes of the conventional cell.", "The remaining notes are on the crystal's structure and ground state.", "Without spin–orbit coupling, a narrow gap in r²SCAN+rVV10 of a compound of Sb, Te, Hg or Tl can be too wide as well as too narrow."], "structure": {"cell": {"a": 5.294, "b": 10.399, "c": 12.845}, "sites": [["Ge", "4c", 0.25, 0, 0.2286], ["Ge", "4d", 0.7267, 0.25, 0.25], ["As", "8e", 0.0739, 0.5784, 0.853], ["Te", "8e", 0.0664, 0.668, 0.3974]], "relaxed_in": "r²SCAN+rVV10", "starting_structure": "a guess, made by putting other elements into another crystal's structure, and relaxing or resizing it with learned potentials"}, "values": {"r²SCAN_gap_without_the_coupling_eV": 1.21, "r²SCAN_gap_with_the_coupling_eV": 1.15, "valence_top_at": "near k = (0.42, 0, 0.5)", "conduction_bottom_at": "near k = (0, 0.17, 0)", "valence_spin_splitting_meV": 0, "valence_spin_splitting_coefficient_α_eV_Å": 0, "conduction_spin_splitting_meV": 0, "conduction_spin_splitting_coefficient_α_eV_Å": 0}, "ground_state": {"method": "r²SCAN+rVV10", "program": "dft", "energy_above_hull_meV_per_atom": 13, "magnetic_order": "none"}, "notes_on_the_results": {"notes": ["Without the coupling, neither edge is a threefold level that lies clear of the other bands, so no split-off energy is given."]}, "run_times": {"this_property": ["r²SCAN single point (24 atoms, 16 k-points): 22 s on 4 vCPUs (AMD EPYC).", "r²SCAN single point (24 atoms, 60 k-points): 14 s on 16 vCPUs (AMD EPYC).", "r²SCAN single point with band energies, 4 runs (24 atoms, 16 k-points): from 14 s (bands at 14 k-points) to 19 s (bands at 37 k-points) on 16 vCPUs (AMD EPYC), summing to 62 s.", "r²SCAN+SOC single point with band energies (24 atoms, 16 k-points, with a search for the band edges over many further k-points): 33 s on 16 vCPUs (AMD EPYC).", "Together these used 31 vCPU-minutes."]}}